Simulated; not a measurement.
{"formula": "CsTl2CuBr5", "space_group": "I422", "property": "orbital make-up of the electronic states", "method": {"name": "r²SCAN+U+rVV10 (U = 3 eV on Cu), with Löwdin's projections of the states", "program": "our DFT code", "known_error": "In our tests on eleven compounds of Cr to Ni, VASP's U, which acts on other orbitals than our DFT code's, gave the d states 1 to 9 points more of the valence edge, in one made the lowest empty state another band's, and moved the d states' centre up by up to 0.4 eV and the anion's p down by up to 0.6 in the five where those were compared, while another choice of orbitals often changes a share by 10 to 60% of itself."}, "notes": ["Our DFT code projects the states on free atoms' orbitals, made orthogonal by Löwdin's method, and our own script averages over energy, so counts and shares are approximate.", "A shell's centre is the mean energy of the middle 80% of its filled states, over all its element's atoms, and its marks are the means around their 10% and 90% points. Its count includes its share of the bonds, so a formally empty shell has one too.", "Energies are from the valence-band top, and states are counted down to −12 eV, or −17 for Cs 5p, Tl 6s, Tl 6p and Br 4p. A shell may have gaps between its marks, so its centre is a mean and needn't be a level. Weight in a distant band can pull a mark far out, and the centre too.", "The U lowers the filled states of the shell that it acts on and raises the empty ones, so these figures depend on its size.", "The shares of the highest filled and the lowest empty state are means over any states that are degenerate with them. Those within 0.3 eV can differ, since a flatter band nearby can outweigh that state.", "The rest of the states lies in shells that aren't named, such as most elements' outer s, or in no orbital, as between the atoms. Most metals' empty p shells aren't projected on, so their neighbours' counts and shares take in part of that weight.", "The empty d shell of Cs isn't projected on, so the other atoms' shares take in part of that weight.", "These states are calculated without spin–orbit coupling, which would split Br 4p, Cs 5p and Tl 6p.", "The remaining notes are on the crystal's structure and ground state.", "In our tests on five chlorides and bromides, the gap in r²SCAN with a U was up to 1.5 eV too narrow.", "r²SCAN+U+rVV10 can choose the wrong magnetic order, or give one to a crystal that really has none.", "Where Cu is beyond divalent, the gap and the moments can be false: r²SCAN with a U gave both to LaCuO₃, whose films are paramagnetic metals (Wang et al., arXiv:2504.07369, 2025).", "With a U, an order of the d orbitals can distort a crystal far more than it really does."], "caution": "The crystal's structure or ground state is in some doubt; see the notes after the results.", "values": {"filled_shells": {"Cs 5p": {"electrons_per_atom": 6.0, "centre_eV": -6.89, "lower_mark_eV": -7.1, "upper_mark_eV": -6.6}, "Tl 6s": {"electrons_per_atom": 1.9, "centre_eV": -3.53, "lower_mark_eV": -5.0, "upper_mark_eV": -0.4}, "Tl 6p": {"electrons_per_atom": 0.9, "centre_eV": null, "lower_mark_eV": null, "upper_mark_eV": -1.0}, "Cu 3d": {"electrons_per_atom": 9.5, "centre_eV": -3.29, "lower_mark_eV": -4.4, "upper_mark_eV": -1.2}, "Br 4p": {"electrons_per_atom": 5.5, "centre_eV": -1.74, "lower_mark_eV": -4.0, "upper_mark_eV": -0.5}}, "shares_within_0.3_eV_of_the_valence_band_top_percent": {"Br 4p": 70, "Tl 6s": 21, "Cu 3d": 6, "Tl 6p": 2, "the rest": 1}, "shares_within_0.3_eV_of_the_conduction_band_bottom_percent": {"Br 4p": 50, "Cu 3d": 38, "Tl 6s": 8, "Tl 6p": 3, "the rest": 2}, "shares_of_the_highest_filled_state_percent": {"Br 4p": 72, "Tl 6s": 25, "Tl 6p": 1, "Cu 3d": 1, "the rest": 1}, "shares_of_the_lowest_empty_state_percent": {"Br 4p": 46, "Cu 3d": 44, "Tl 6s": 5, "Tl 6p": 3, "the rest": 2}}, "structure": {"cell": {"a": 8.79, "c": 14.93}, "sites": [["Cs", "2a", 0, 0, 0], ["Cs", "2b", 0, 0, 0.5], ["Tl", "8j", 0.162, 0.662, 0.25], ["Cu", "4c", 0, 0.5, 0], ["Br", "4e", 0, 0, 0.2575], ["Br", "16k", 0.135, 0.3448, 0.1047]], "relaxed_in": "r²SCAN+U+rVV10 (U = 3 eV on Cu)", "starting_structure": "a calculated one from the Alexandria database"}, "ground_state": {"method": "r²SCAN+U+rVV10", "program": "our DFT code", "energy_above_hull_meV_per_atom": 22, "magnetic_order": "antiferromagnetic"}, "notes_on_the_results": {"notes": ["Part of Tl 6p lies far down, among the s bands, which pull its lower mark down to −14.3 eV, and can pull its centre too, which comes out at −4.40 eV, so neither is given as a value.", "The highest energy at which Cs 5p holds most of the states is −6.67 eV, and the next band begins 1.45 eV above that.", "The remaining notes are on the crystal's structure and ground state.", "The crystal's relaxation began in space group I4/mcm with 18 atoms in the primitive cell, and didn't keep that symmetry.", "The electrons with a U may settle in several states, and this is the lowest that a search found in this cell.", "The ground state's band edges weren't searched for again with spin–orbit coupling, so its gap with that may be too wide."]}, "run_times": {"this_property": ["Our DFT code, r²SCAN+U+rVV10 single point with density of states (36 atoms, 3×3×3 k-mesh, 180-point k-mesh for the density of states, spin-polarised): 6.4 min on 16 vCPUs (Intel Xeon)."]}}